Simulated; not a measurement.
{"formula": "C10H12AgF3N2O2", "space_group": "P-1", "property": "Bader charges", "method": {"name": "r²SCAN+rVV10, with Bader's analysis of the density", "program": "our DFT code", "known_error": "In our tests on over 100 crystals, our DFT code's and VASP's mean charges of an element differed by 0.01 e in the median, and by about 0.3 e at most, in perchlorates, where our DFT code's match a calculation with all the electrons."}, "notes": ["Sites are numbered by element in the order of the structure's list, and are given only where an element's atoms differ by 0.05 e or more.", "A Bader charge is not an oxidation state: in a salt it's usually smaller, and in an alloy it also counts how the atoms share the space.", "Our own script averages the atoms' charges, and gives any maximum of the density on a bond between two like atoms of a non-metal or metalloid to those atoms.", "The remaining notes are on the crystal's structure and ground state.", "r²SCAN+rVV10 puts Cu's and Ag's filled d levels too high, so such a compound's gap is typically 0.6 to 1.1 eV too narrow, and can close."], "structure": {"cell": {"a": 8.987, "b": 8.628, "c": 9.433, "alpha": 114.51, "beta": 117.9, "gamma": 93.98}, "sites": [["Ag", "2i", 0.1069, 0.1195, 0.2634], ["C", "2i", 0.113, 0.6252, 0.6827], ["C", "2i", 0.1532, 0.4722, 0.5993], ["C", "2i", 0.1656, 0.278, 0.0106], ["C", "2i", 0.1911, 0.9275, 0.5077], ["C", "2i", 0.2252, 0.4765, 0.1659], ["C", "2i", 0.2334, 0.7683, 0.882], ["C", "2i", 0.3164, 0.4362, 0.7078], ["C", "2i", 0.3525, 0.9654, 0.5029], ["C", "2i", 0.4908, 0.1469, 0.278], ["C", "2i", 0.4954, 0.0694, 0.394], ["O", "2i", 0.0556, 0.1703, 0.0027], ["O", "2i", 0.2355, 0.2465, 0.9208], ["N", "2i", 0.0392, 0.3508, 0.4176], ["N", "2i", 0.3508, 0.0345, 0.3988], ["H", "2i", 0.0768, 0.933, 0.3969], ["H", "2i", 0.1568, 0.7935, 0.489], ["H", "2i", 0.2135, 1.0249, 0.6418], ["H", "2i", 0.1765, 0.763, 0.9608], ["H", "2i", 0.2437, 0.9001, 0.892], ["H", "2i", 0.3018, 0.3931, 0.7962], ["H", "2i", 0.3383, 0.3297, 0.6134], ["H", "2i", 0.3658, 0.7569, 0.9462], ["H", "2i", 0.3552, 0.1392, 0.188], ["H", "2i", 0.4349, 0.5554, 0.7997], ["H", "2i", 0.4245, 0.7119, 0.6341], ["H", "2i", 0.46, 0.9248, 0.8078], ["F", "2i", 0.0907, 0.5231, 0.18], ["F", "2i", 0.3004, 0.5974, 0.1445], ["F", "2i", 0.348, 0.4974, 0.3332]], "relaxed_in": "r²SCAN+rVV10", "starting_structure": "a measured one from the Crystallography Open Database"}, "values": {"mean_charges_e": {"Ag": 0.66, "C": 0.58, "O": -1.25, "N": -1.29, "H": 0.06, "F": -0.68}, "charges_of_unlike_sites_e": {"C1": 0.55, "C2": 0.54, "C3": 1.85, "C4": -0.04, "C5": 1.83, "C6": -0.04, "C7": -0.04, "C8": 0.56, "C9": -0.02, "C10": 0.56, "H1": 0.05, "H2": 0.04, "H3": 0.08, "H4": 0.1, "H5": 0.04, "H6": 0.11, "H7": 0.04, "H8": 0.04, "H9": 0.05, "H10": 0.05, "H11": 0.06, "H12": 0.04}, "mean_basin_volumes_Å3": {"Ag": 20.1, "C": 8.0, "O": 16.6, "N": 13.1, "H": 5.9, "F": 14.8}}, "ground_state": {"method": "r²SCAN+rVV10", "program": "our DFT code", "energy_above_hull_meV_per_atom": 263, "magnetic_order": "none"}, "notes_on_the_results": {"notes": ["The remaining notes are on the crystal's structure and ground state.", "Its volume ends 8% smaller than in the measured structure from which it began. The calculation leaves out thermal and zero-point expansion."]}, "run_times": {"this_property": ["Our DFT code, r²SCAN+rVV10 single point with Bader charges (60 atoms, 80 k-points): 69 s on 16 vCPUs (AMD EPYC)."]}}